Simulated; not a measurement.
{"formula": "K4La3PrSe8", "space_group": "R-3m", "property": "relaxed structure and formation energy", "method": {"name": "r²SCAN+rVV10", "program": "our DFT code"}, "notes": ["A learned potential took the relaxation's first steps, and DFT finished it. No distortion of lower symmetry was looked for, except any that an order of spins or orbitals brings, so the crystal may be unstable against one.", "The hull is built from a list of measured and predicted phases of these elements, in the same method. Most of those were relaxed by a learned potential and then loosely by DFT, which in a few left the potential's cell as it was.", "A label such as K1 counts that element's sites, in the structure's order.", "The formation energy is relative to bcc K, double hcp La, double hcp Pr and trigonal Se.", "Our list of phases has no other structure of this formula, so none was compared.", "Pr is calculated as trivalent, with its 4f electrons held in the core, so their moment and levels are left out. Its PAW file is pslibrary's, regenerated with an added f projector that was set by agreement with VASP.", "Holding 4f in the core leaves false steps in formation energy from one lanthanide to the next. The energy above the hull mostly cancels these steps. A frozen 4f shell overstates the lanthanides' contraction. In our r²SCAN tests against measured cells, insulators' volumes were typically 2% too large with Pr or Nd and 1 to 2% too small with Dy to Tm, against 0.5% too large with Y, La or Lu.", "The gap in r²SCAN+rVV10 is usually too narrow, but the 4f levels that are left out, above all Pr's and Tb's, can really lie inside a wide gap, and make the real one narrower still."], "caution": "Some of these results are doubtful; see the notes after them.", "structure": {"cell": {"a": 8.796, "c": 22.64}, "sites": [["K", "3a", 0, 0, 0], ["K", "9e", 0.5, 0, 0], ["La", "9d", 0.5, 0, 0.5], ["Pr", "3b", 0, 0, 0.5], ["Se", "6c", 0, 0, 0.2387], ["Se", "18h", 0.1657, 0.8343, 0.5719]], "relaxed_in": "r²SCAN+rVV10", "before_relaxation": {"source": "a calculated one from the Alexandria database", "space_group": "R-3m", "cell": {"a": 8.859, "c": 23.06}, "sites": [["K", "3a", 0, 0, 0], ["K", "9e", 0.5, 0, 0], ["La", "9d", 0.5, 0, 0.5], ["Pr", "3b", 0, 0, 0.5], ["Se", "6c", 0, 0, 0.2372], ["Se", "18h", 0.1658, 0.8342, 0.5706]]}}, "values": {"formation_energy_eV_per_atom": -2.079, "energy_above_hull_meV_per_atom": 0, "band_gap_eV": 2.46, "density_g_per_cm3": 4.42, "volume_Å3_per_atom": 31.6, "magnetic_order_without_4f_moments": "none", "dimensions_of_bonding": 3, "is_polar": false, "nearest_neighbours_Å": {"Pr–Se": 3.0, "La–Se": 3.02, "K–Se": 3.32}, "neighbours": {"K1": "6 Se at 3.34 Å [KSe₆ octahedron, angles 83 to 97°]", "K2": "6 Se at 3.32 Å [KSe₆ octahedron, angles 82 to 98°]", "La": "6 Se at 3.02 Å [LaSe₆ octahedron, angles 86 to 94°]", "Pr": "6 Se at 3.00 Å [PrSe₆ octahedron, angles 87 to 93°]", "Se1": "3 La at 3.02 Å and 3 K at 3.32 Å", "Se2": "1 Pr at 3.00 Å, 2 La at 3.02 Å and 3 K (2 at 3.32 and 1 at 3.34 Å)"}, "lowest_mixture_of_other_formulas": [{"formula": "KLaSe2", "space_group": "R-3m", "share_of_atoms": 0.75, "formation_energy_eV_per_atom": -2.097, "structure_is_by_analogy": true}, {"formula": "KPrSe2", "space_group": "R-3m", "share_of_atoms": 0.25, "formation_energy_eV_per_atom": -2.027, "structure_is_by_analogy": true}], "energy_above_that_mixture_meV_per_atom": 0}, "notes_on_the_results": {"notes": ["Through its 6 Se, La shares edges with 4 La and 2 Pr. Through its 6 Se, Pr shares edges with 6 La. That count leaves out K.", "No moments survive from a start with parallel spins.", "Whether the band gap is direct is left open, since the calculated cell is nearly 4 copies of a smaller one, whose bands it folds together."], "on_the_method": {"known_error": "On compounds with a large volume per atom in our tests, it missed measured formation enthalpies by 0.06 eV per atom and volumes by 1.7% on average. Its competing phases and elements may have used any of our builds. Put on one zero, their energies agreed within 0.13 meV per atom in nine of ten, but about one magnetic run in fifty ended in another state."}}, "run_times": {"relaxation_and_ground_state": ["The learned potential PET-OMat, first guess at the structure, which DFT may not use (16 atoms): 12 s on 4 vCPUs (AMD EPYC).", "Our DFT code, r²SCAN+rVV10 single point (16 atoms, 25 k-points, spin-polarised): 12 s on 4 vCPUs (AMD EPYC).", "Our DFT code, r²SCAN+rVV10 single point (16 atoms, 108 k-points): 10 s on 16 vCPUs (Intel Xeon).", "Our DFT code, r²SCAN+rVV10 relaxation (16 atoms, 25 k-points, 5 steps): 8 s on 16 vCPUs (Intel Xeon).", "Our DFT code, r²SCAN+rVV10 single point with band energies (16 atoms, 25 k-points, bands at 35 k-points): 7 s on 16 vCPUs (AMD EPYC).", "Our DFT code, r²SCAN+rVV10 single point with band energies (16 atoms, 25 k-points, bands at 3 k-points): 12 s on 4 vCPUs (AMD EPYC).", "Together these used 9.1 vCPU-minutes."]}}